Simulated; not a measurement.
{"series": "On amorphous HfO₂ with 6.7 F per nm², Al(CH₃)₂L hands one L to one Hf atom, and leaves with one of the surface's halogen atoms", "what_changes": "the ligand L", "about": "These values are gathered from the members' own records, and the series may have further members that aren't given here. A pair of members is compared in the methods that have both. The methods disagree on it if two put it in opposite orders, each by more than any stated margin, and it's otherwise too close to tell if one is within that margin. Signs are counted likewise. A percentage is null where the mean size is within the margin. Agreement between methods doesn't show that they're right.", "quantities": [{"quantity": "the barrier from the lowest earlier minimum on the surface to the saddle, in eV", "methods_and_checks": ["A model of a step in thermal atomic layer etching. Materials and reagents are varied systematically, so this pair needn't be a known or workable etch. A star marks what is bound to the surface. Each gas is the one written molecule, though some would condense or form dimers, as those of Al and Ga do strongly. Plane-wave PAW DFT on slabs in the DFT code, with no zero-point terms. A learned potential proposed the structures, r²SCAN+rVV10 converged them, and any other method is a single point on those. This sort missed our check against the temperatures at which chlorosilanes begin to exchange Cl for F on fluoride powders, which tests only an order. Over 14 cases, the path's highest point over the free reagent in r²SCAN+rVV10 put 16 of 22 like pairs (73%) in the measured order, where the mark was 75% and chance gives 50%. No other reagent or sort of surface was tested. Si(CH₃)₄, which doesn't react, lay above SiCl₄ on 5 of the 5 fluorides that have both values, where the mark was 5 of 6. No single step's measured barrier was found. RPBE has no dispersion term, so can put a state that dispersion binds, as it does a large adsorbed molecule, far too high. The methods' agreement is therefore also counted without it. A search with twice the effort and another seed led DFT to a highest saddle or a product over 0.1 eV lower in 8 of 28 repeated cases (by up to 1.19 eV), and to another sort of outcome in 3. On bare oxides alone, it found a lower one in 4 of 7. "], "members": [{"member": "CH₃", "note": "F* + Al(CH₃)₃ → CH₃* + AlF(CH₃)₂. Al goes to a terminal F of the same Hf atom. The Al–F bond is already made at the path's start, and its forming may have a barrier. In r²SCAN+rVV10 this path's own products lie 0.9 eV above the saddle. No path was converged up to one of its minima, so a higher saddle may lie there. The whole face can rebuild to a lower form. Its starting surface lies 0.2 eV above its lowest form. Its own record lists a doubt. It counts from the gas bound at another site.", "r²SCAN+rVV10": 0.99, "HSE06-D3(BJ)": 1.26, "rev-vdW-DF2": 1.08, "RPBE": 1.0, "ωB97M-V": 1.05}, {"member": "Cl", "note": "F* + AlCl(CH₃)₂ → Cl* + AlF(CH₃)₂. Al goes to a terminal F of the same Hf atom. The Al–F bond is already made at the path's start, and its forming may have a barrier. In r²SCAN+rVV10 this path's own products lie 1.3 eV above the saddle. No path was converged up to one of its minima, so a higher saddle may lie there. The whole face can rebuild to a lower form. Its starting surface lies 0.2 eV above its lowest form. Its own record lists a doubt. It counts from the gas bound at another site.", "r²SCAN+rVV10": 0.75, "HSE06-D3(BJ)": 1.01, "rev-vdW-DF2": 0.82, "RPBE": 0.71, "ωB97M-V": 0.83}, {"member": "H", "note": "F* + AlH(CH₃)₂ → H* + AlF(CH₃)₂. Al goes to a terminal F of the same Hf atom. In r²SCAN+rVV10 this path's own products lie 1.3 eV above the saddle. No path was converged up to one of its minima, so a higher saddle may lie there. The whole face can rebuild to a lower form. Its starting surface lies 0.2 eV above its lowest form. Its own record lists a doubt. It counts from the gas bound at another site.", "r²SCAN+rVV10": 0.93, "HSE06-D3(BJ)": 1.01, "rev-vdW-DF2": 0.89, "RPBE": 0.72, "ωB97M-V": 0.93}], "agreement": {"margin": 0.03, "all methods but RPBE": {"on_each_member's_sign": {"agree": 3, "disagree": 0}, "on_each_pair's_order": {"agree": 2, "disagree": 0, "too_close_to_tell": 1}}, "all methods": {"on_each_member's_sign": {"agree": 3, "disagree": 0}, "on_each_pair's_order": {"agree": 2, "disagree": 0, "too_close_to_tell": 1}}, "HSE06-D3(BJ) against r²SCAN+rVV10": {"on_each_member's_sign": {"agree": 3, "disagree": 0}, "on_each_pair's_order": {"agree": 2, "disagree": 0, "too_close_to_tell": 1}, "mean_difference": 0.203, "mean_absolute_difference_as_percent_of_the_mean_size": 22.8, "mean_absolute_difference_in_changes_between_members_as_percent_of_their_mean_size": 79.2}, "rev-vdW-DF2 against r²SCAN+rVV10": {"on_each_member's_sign": {"agree": 3, "disagree": 0}, "on_each_pair's_order": {"agree": 3, "disagree": 0}, "mean_difference": 0.04, "mean_absolute_difference_as_percent_of_the_mean_size": 7.5, "mean_absolute_difference_in_changes_between_members_as_percent_of_their_mean_size": 54.2}, "ωB97M-V against r²SCAN+rVV10": {"on_each_member's_sign": {"agree": 3, "disagree": 0}, "on_each_pair's_order": {"agree": 3, "disagree": 0}, "mean_difference": 0.0467, "mean_absolute_difference_as_percent_of_the_mean_size": 5.2, "mean_absolute_difference_in_changes_between_members_as_percent_of_their_mean_size": 33.3}, "RPBE against r²SCAN+rVV10": {"on_each_member's_sign": {"agree": 3, "disagree": 0}, "on_each_pair's_order": {"agree": 2, "disagree": 0, "too_close_to_tell": 1}, "mean_difference": -0.08, "mean_absolute_difference_as_percent_of_the_mean_size": 9.7, "mean_absolute_difference_in_changes_between_members_as_percent_of_their_mean_size": 91.7}}}, {"quantity": "the largest rise on the whole way from the reactants to the products, any desorption included, in eV", "methods_and_checks": ["A model of a step in thermal atomic layer etching. Materials and reagents are varied systematically, so this pair needn't be a known or workable etch. A star marks what is bound to the surface. Each gas is the one written molecule, though some would condense or form dimers, as those of Al and Ga do strongly. Plane-wave PAW DFT on slabs in the DFT code, with no zero-point terms. A learned potential proposed the structures, r²SCAN+rVV10 converged them, and any other method is a single point on those. This sort missed our check against the temperatures at which chlorosilanes begin to exchange Cl for F on fluoride powders, which tests only an order. Over 14 cases, the path's highest point over the free reagent in r²SCAN+rVV10 put 16 of 22 like pairs (73%) in the measured order, where the mark was 75% and chance gives 50%. No other reagent or sort of surface was tested. Si(CH₃)₄, which doesn't react, lay above SiCl₄ on 5 of the 5 fluorides that have both values, where the mark was 5 of 6. No single step's measured barrier was found. RPBE has no dispersion term, so can put a state that dispersion binds, as it does a large adsorbed molecule, far too high. The methods' agreement is therefore also counted without it. A search with twice the effort and another seed led DFT to a highest saddle or a product over 0.1 eV lower in 8 of 28 repeated cases (by up to 1.19 eV), and to another sort of outcome in 3. On bare oxides alone, it found a lower one in 4 of 7. "], "members": [{"member": "CH₃", "note": "F* + Al(CH₃)₃ → CH₃* + AlF(CH₃)₂. Al goes to a terminal F of the same Hf atom. The Al–F bond is already made at the path's start, and its forming may have a barrier. In r²SCAN+rVV10 this path's own products lie 0.9 eV above the saddle. No path was converged up to one of its minima, so a higher saddle may lie there. The whole face can rebuild to a lower form. Its starting surface lies 0.2 eV above its lowest form. In r²SCAN+rVV10 it is the leaving molecule's desorption (with any later settling of the surface), after the exchange, from the most strongly bound state that a separate search found, into which no path was calculated. Along the path alone it's 1.91 eV. Its own record lists a doubt.", "r²SCAN+rVV10": 2.39, "HSE06-D3(BJ)": 2.4, "rev-vdW-DF2": 2.02, "RPBE": 1.25, "ωB97M-V": 2.33}, {"member": "Cl", "note": "F* + AlCl(CH₃)₂ → Cl* + AlF(CH₃)₂. Al goes to a terminal F of the same Hf atom. The Al–F bond is already made at the path's start, and its forming may have a barrier. In r²SCAN+rVV10 this path's own products lie 1.3 eV above the saddle. No path was converged up to one of its minima, so a higher saddle may lie there. The whole face can rebuild to a lower form. Its starting surface lies 0.2 eV above its lowest form. In r²SCAN+rVV10 it is the leaving molecule's desorption (with any later settling of the surface), after the exchange, from the most strongly bound state that was found, into which no path was calculated. Along the path alone it's 2.06 eV. Its own record lists a doubt.", "r²SCAN+rVV10": 2.41, "HSE06-D3(BJ)": 2.41, "rev-vdW-DF2": 2.03, "RPBE": 1.21, "ωB97M-V": 2.35}, {"member": "H", "note": "F* + AlH(CH₃)₂ → H* + AlF(CH₃)₂. Al goes to a terminal F of the same Hf atom. In r²SCAN+rVV10 this path's own products lie 1.3 eV above the saddle. No path was converged up to one of its minima, so a higher saddle may lie there. The whole face can rebuild to a lower form. Its starting surface lies 0.2 eV above its lowest form. Its own record lists a doubt. It counts from the gas bound at another site.", "r²SCAN+rVV10": 2.26, "HSE06-D3(BJ)": 2.34, "rev-vdW-DF2": 1.96, "RPBE": 1.28, "ωB97M-V": 2.11}], "agreement": {"margin": 0.03, "all methods but RPBE": {"on_each_member's_sign": {"agree": 3, "disagree": 0}, "on_each_pair's_order": {"agree": 2, "disagree": 0, "too_close_to_tell": 1}}, "all methods": {"on_each_member's_sign": {"agree": 3, "disagree": 0}, "on_each_pair's_order": {"agree": 0, "disagree": 1, "too_close_to_tell": 2}}, "HSE06-D3(BJ) against r²SCAN+rVV10": {"on_each_member's_sign": {"agree": 3, "disagree": 0}, "on_each_pair's_order": {"agree": 2, "disagree": 0, "too_close_to_tell": 1}, "mean_difference": 0.03, "mean_absolute_difference_as_percent_of_the_mean_size": 1.3, "mean_absolute_difference_in_changes_between_members_as_percent_of_their_mean_size": 53.3}, "rev-vdW-DF2 against r²SCAN+rVV10": {"on_each_member's_sign": {"agree": 3, "disagree": 0}, "on_each_pair's_order": {"agree": 2, "disagree": 0, "too_close_to_tell": 1}, "mean_difference": -0.35, "mean_absolute_difference_as_percent_of_the_mean_size": 14.9, "mean_absolute_difference_in_changes_between_members_as_percent_of_their_mean_size": 53.3}, "ωB97M-V against r²SCAN+rVV10": {"on_each_member's_sign": {"agree": 3, "disagree": 0}, "on_each_pair's_order": {"agree": 2, "disagree": 0, "too_close_to_tell": 1}, "mean_difference": -0.09, "mean_absolute_difference_as_percent_of_the_mean_size": 3.8, "mean_absolute_difference_in_changes_between_members_as_percent_of_their_mean_size": 60.0}, "RPBE against r²SCAN+rVV10": {"on_each_member's_sign": {"agree": 3, "disagree": 0}, "on_each_pair's_order": {"agree": 0, "disagree": 1, "too_close_to_tell": 2}, "mean_difference": -1.11, "mean_absolute_difference_as_percent_of_the_mean_size": 47.0, "mean_absolute_difference_in_changes_between_members_as_percent_of_their_mean_size": 146.7}}}, {"quantity": "the saddle's energy from the gas, in eV", "methods_and_checks": ["A model of a step in thermal atomic layer etching. Materials and reagents are varied systematically, so this pair needn't be a known or workable etch. A star marks what is bound to the surface. Each gas is the one written molecule, though some would condense or form dimers, as those of Al and Ga do strongly. Plane-wave PAW DFT on slabs in the DFT code, with no zero-point terms. A learned potential proposed the structures, r²SCAN+rVV10 converged them, and any other method is a single point on those. This sort missed our check against the temperatures at which chlorosilanes begin to exchange Cl for F on fluoride powders, which tests only an order. Over 14 cases, the path's highest point over the free reagent in r²SCAN+rVV10 put 16 of 22 like pairs (73%) in the measured order, where the mark was 75% and chance gives 50%. No other reagent or sort of surface was tested. Si(CH₃)₄, which doesn't react, lay above SiCl₄ on 5 of the 5 fluorides that have both values, where the mark was 5 of 6. No single step's measured barrier was found. RPBE has no dispersion term, so can put a state that dispersion binds, as it does a large adsorbed molecule, far too high. The methods' agreement is therefore also counted without it. A search with twice the effort and another seed led DFT to a highest saddle or a product over 0.1 eV lower in 8 of 28 repeated cases (by up to 1.19 eV), and to another sort of outcome in 3. On bare oxides alone, it found a lower one in 4 of 7. "], "members": [{"member": "CH₃", "note": "F* + Al(CH₃)₃ → CH₃* + AlF(CH₃)₂. Al goes to a terminal F of the same Hf atom. The Al–F bond is already made at the path's start, and its forming may have a barrier. In r²SCAN+rVV10 this path's own products lie 0.9 eV above the saddle. No path was converged up to one of its minima, so a higher saddle may lie there. The whole face can rebuild to a lower form. Its starting surface lies 0.2 eV above its lowest form. Its own record lists a doubt.", "r²SCAN+rVV10": -0.74, "HSE06-D3(BJ)": -0.59, "rev-vdW-DF2": -0.3, "RPBE": 0.91, "ωB97M-V": -0.71}, {"member": "Cl", "note": "F* + AlCl(CH₃)₂ → Cl* + AlF(CH₃)₂. Al goes to a terminal F of the same Hf atom. The Al–F bond is already made at the path's start, and its forming may have a barrier. In r²SCAN+rVV10 this path's own products lie 1.3 eV above the saddle. No path was converged up to one of its minima, so a higher saddle may lie there. The whole face can rebuild to a lower form. Its starting surface lies 0.2 eV above its lowest form. Its own record lists a doubt.", "r²SCAN+rVV10": -1.28, "HSE06-D3(BJ)": -1.15, "rev-vdW-DF2": -0.86, "RPBE": 0.26, "ωB97M-V": -1.25}, {"member": "H", "note": "F* + AlH(CH₃)₂ → H* + AlF(CH₃)₂. Al goes to a terminal F of the same Hf atom. In r²SCAN+rVV10 this path's own products lie 1.3 eV above the saddle. No path was converged up to one of its minima, so a higher saddle may lie there. The whole face can rebuild to a lower form. Its starting surface lies 0.2 eV above its lowest form. Its own record lists a doubt.", "r²SCAN+rVV10": -1.08, "HSE06-D3(BJ)": -1.11, "rev-vdW-DF2": -0.83, "RPBE": -0.31, "ωB97M-V": -0.98}], "agreement": {"margin": 0.03, "all methods but RPBE": {"on_each_member's_sign": {"agree": 3, "disagree": 0}, "on_each_pair's_order": {"agree": 2, "disagree": 0, "too_close_to_tell": 1}}, "all methods": {"on_each_member's_sign": {"agree": 1, "disagree": 2}, "on_each_pair's_order": {"agree": 2, "disagree": 1}}, "HSE06-D3(BJ) against r²SCAN+rVV10": {"on_each_member's_sign": {"agree": 3, "disagree": 0}, "on_each_pair's_order": {"agree": 3, "disagree": 0}, "mean_difference": 0.0833, "mean_absolute_difference_as_percent_of_the_mean_size": 10.0, "mean_absolute_difference_in_changes_between_members_as_percent_of_their_mean_size": 33.3}, "rev-vdW-DF2 against r²SCAN+rVV10": {"on_each_member's_sign": {"agree": 3, "disagree": 0}, "on_each_pair's_order": {"agree": 2, "disagree": 0, "too_close_to_tell": 1}, "mean_difference": 0.37, "mean_absolute_difference_as_percent_of_the_mean_size": 35.8, "mean_absolute_difference_in_changes_between_members_as_percent_of_their_mean_size": 35.2}, "ωB97M-V against r²SCAN+rVV10": {"on_each_member's_sign": {"agree": 3, "disagree": 0}, "on_each_pair's_order": {"agree": 3, "disagree": 0}, "mean_difference": 0.0533, "mean_absolute_difference_as_percent_of_the_mean_size": 5.2, "mean_absolute_difference_in_changes_between_members_as_percent_of_their_mean_size": 13.0}, "RPBE against r²SCAN+rVV10": {"on_each_member's_sign": {"agree": 1, "disagree": 2}, "on_each_pair's_order": {"agree": 2, "disagree": 1}, "mean_difference": 1.32, "mean_absolute_difference_as_percent_of_the_mean_size": 127.7, "mean_absolute_difference_in_changes_between_members_as_percent_of_their_mean_size": 163.0}}}, {"quantity": "the adsorption energy, in eV", "methods_and_checks": ["A model of a step in thermal atomic layer etching. Materials and reagents are varied systematically, so this pair needn't be a known or workable etch. A star marks what is bound to the surface. Each gas is the one written molecule, though some would condense or form dimers, as those of Al and Ga do strongly. Plane-wave PAW DFT on slabs in the DFT code, with no zero-point terms. A learned potential proposed the structures, r²SCAN+rVV10 converged them, and any other method is a single point on those. This sort missed our check against the temperatures at which chlorosilanes begin to exchange Cl for F on fluoride powders, which tests only an order. Over 14 cases, the path's highest point over the free reagent in r²SCAN+rVV10 put 16 of 22 like pairs (73%) in the measured order, where the mark was 75% and chance gives 50%. No other reagent or sort of surface was tested. Si(CH₃)₄, which doesn't react, lay above SiCl₄ on 5 of the 5 fluorides that have both values, where the mark was 5 of 6. No single step's measured barrier was found. RPBE has no dispersion term, so can put a state that dispersion binds, as it does a large adsorbed molecule, far too high. The methods' agreement is therefore also counted without it. A search with twice the effort and another seed led DFT to a highest saddle or a product over 0.1 eV lower in 8 of 28 repeated cases (by up to 1.19 eV), and to another sort of outcome in 3. On bare oxides alone, it found a lower one in 4 of 7. "], "members": [{"member": "CH₃", "note": "F* + Al(CH₃)₃ → CH₃* + AlF(CH₃)₂. The gas is bound as an adduct, by its Al to the surface's O. The whole face can rebuild to a lower form. Its starting surface lies 0.2 eV above its lowest form. Its own record lists a doubt.", "r²SCAN+rVV10": -1.74, "HSE06-D3(BJ)": -1.84, "rev-vdW-DF2": -1.38, "RPBE": -0.09, "ωB97M-V": -1.76}, {"member": "Cl", "note": "F* + AlCl(CH₃)₂ → Cl* + AlF(CH₃)₂. The gas is bound as an adduct, by its Al to the surface's O. The whole face can rebuild to a lower form. Its starting surface lies 0.2 eV above its lowest form. Its own record lists a doubt.", "r²SCAN+rVV10": -2.03, "HSE06-D3(BJ)": -2.16, "rev-vdW-DF2": -1.68, "RPBE": -0.45, "ωB97M-V": -2.09}, {"member": "H", "note": "F* + AlH(CH₃)₂ → H* + AlF(CH₃)₂. The gas is bound as an adduct, by its Al to the surface's F. The whole face can rebuild to a lower form. Its starting surface lies 0.2 eV above its lowest form. Its own record lists a doubt.", "r²SCAN+rVV10": -2.01, "HSE06-D3(BJ)": -2.11, "rev-vdW-DF2": -1.72, "RPBE": -1.03, "ωB97M-V": -1.91}], "agreement": {"margin": 0.03, "all methods but RPBE": {"on_each_member's_sign": {"agree": 3, "disagree": 0}, "on_each_pair's_order": {"agree": 2, "disagree": 1}}, "all methods": {"on_each_member's_sign": {"agree": 3, "disagree": 0}, "on_each_pair's_order": {"agree": 2, "disagree": 1}}, "HSE06-D3(BJ) against r²SCAN+rVV10": {"on_each_member's_sign": {"agree": 3, "disagree": 0}, "on_each_pair's_order": {"agree": 2, "disagree": 0, "too_close_to_tell": 1}, "mean_difference": -0.11, "mean_absolute_difference_as_percent_of_the_mean_size": 5.7, "mean_absolute_difference_in_changes_between_members_as_percent_of_their_mean_size": 10.3}, "rev-vdW-DF2 against r²SCAN+rVV10": {"on_each_member's_sign": {"agree": 3, "disagree": 0}, "on_each_pair's_order": {"agree": 2, "disagree": 0, "too_close_to_tell": 1}, "mean_difference": 0.333, "mean_absolute_difference_as_percent_of_the_mean_size": 17.3, "mean_absolute_difference_in_changes_between_members_as_percent_of_their_mean_size": 24.1}, "ωB97M-V against r²SCAN+rVV10": {"on_each_member's_sign": {"agree": 3, "disagree": 0}, "on_each_pair's_order": {"agree": 2, "disagree": 0, "too_close_to_tell": 1}, "mean_difference": 0.00667, "mean_absolute_difference_as_percent_of_the_mean_size": 3.1, "mean_absolute_difference_in_changes_between_members_as_percent_of_their_mean_size": 55.2}, "RPBE against r²SCAN+rVV10": {"on_each_member's_sign": {"agree": 3, "disagree": 0}, "on_each_pair's_order": {"agree": 2, "disagree": 0, "too_close_to_tell": 1}, "mean_difference": 1.4, "mean_absolute_difference_as_percent_of_the_mean_size": 72.8, "mean_absolute_difference_in_changes_between_members_as_percent_of_their_mean_size": 231.0}}}, {"quantity": "the reaction energy, in eV", "methods_and_checks": ["A model of a step in thermal atomic layer etching. Materials and reagents are varied systematically, so this pair needn't be a known or workable etch. A star marks what is bound to the surface. Each gas is the one written molecule, though some would condense or form dimers, as those of Al and Ga do strongly. Plane-wave PAW DFT on slabs in the DFT code, with no zero-point terms. A learned potential proposed the structures, r²SCAN+rVV10 converged them, and any other method is a single point on those. This sort missed our check against the temperatures at which chlorosilanes begin to exchange Cl for F on fluoride powders, which tests only an order. Over 14 cases, the path's highest point over the free reagent in r²SCAN+rVV10 put 16 of 22 like pairs (73%) in the measured order, where the mark was 75% and chance gives 50%. No other reagent or sort of surface was tested. Si(CH₃)₄, which doesn't react, lay above SiCl₄ on 5 of the 5 fluorides that have both values, where the mark was 5 of 6. No single step's measured barrier was found. RPBE has no dispersion term, so can put a state that dispersion binds, as it does a large adsorbed molecule, far too high. The methods' agreement is therefore also counted without it. A search with twice the effort and another seed led DFT to a highest saddle or a product over 0.1 eV lower in 8 of 28 repeated cases (by up to 1.19 eV), and to another sort of outcome in 3. On bare oxides alone, it found a lower one in 4 of 7. "], "members": [{"member": "CH₃", "note": "F* + Al(CH₃)₃ → CH₃* + AlF(CH₃)₂. The whole face can rebuild to a lower form. The surfaces before and after are each in the lowest form that was found with the ligand on that atom, and not the path's own. Any moves count from a rebuilt surface, 0.21 eV below the prepared one in r²SCAN+rVV10, in which the Hf atom has 5 F and 1 O as neighbours. An O and an F beside that atom have traded sites. Its own record lists a doubt.", "r²SCAN+rVV10": 0.22, "rev-vdW-DF2": 0.22, "RPBE": 0.3, "HSE06-D3(BJ)": 0.2, "ωB97M-V": 0.18}, {"member": "Cl", "note": "F* + AlCl(CH₃)₂ → Cl* + AlF(CH₃)₂. The whole face can rebuild to a lower form. The surfaces before and after are each in the lowest form that was found with the ligand on that atom, and not the path's own. Any moves count from a rebuilt surface, 0.21 eV below the prepared one in r²SCAN+rVV10, in which the Hf atom has 5 F and 1 O as neighbours. An O and an F beside that atom have traded sites. Its own record lists a doubt.", "r²SCAN+rVV10": -0.02, "rev-vdW-DF2": -0.06, "RPBE": 0.06, "HSE06-D3(BJ)": -0.11, "ωB97M-V": -0.03}, {"member": "H", "note": "F* + AlH(CH₃)₂ → H* + AlF(CH₃)₂. The whole face can rebuild to a lower form. The surfaces before and after are each in the lowest form that was found with the ligand on that atom, and not the path's own. In that form, 1 H lies under the surface, and no way there was calculated. So that state's energy isn't that of binding on top. Any moves count from a rebuilt surface, 0.21 eV below the prepared one in r²SCAN+rVV10, in which the Hf atom has 5 F and 1 O as neighbours. An O and an F beside that atom have traded sites. Its own record lists a doubt.", "r²SCAN+rVV10": 0.27, "rev-vdW-DF2": 0.16, "RPBE": -0.04, "HSE06-D3(BJ)": 0.13, "ωB97M-V": 0.26}], "agreement": {"margin": 0.03, "all methods but RPBE": {"on_each_member's_sign": {"agree": 2, "disagree": 0, "too_close_to_tell": 1}, "on_each_pair's_order": {"agree": 2, "disagree": 1}}, "all methods": {"on_each_member's_sign": {"agree": 1, "disagree": 2}, "on_each_pair's_order": {"agree": 1, "disagree": 2}}, "rev-vdW-DF2 against r²SCAN+rVV10": {"on_each_member's_sign": {"agree": 2, "disagree": 0, "too_close_to_tell": 1}, "on_each_pair's_order": {"agree": 2, "disagree": 1}, "mean_difference": -0.05, "mean_absolute_difference_as_percent_of_the_mean_size": 29.4, "mean_absolute_difference_in_changes_between_members_as_percent_of_their_mean_size": 37.9}, "HSE06-D3(BJ) against r²SCAN+rVV10": {"on_each_member's_sign": {"agree": 2, "disagree": 0, "too_close_to_tell": 1}, "on_each_pair's_order": {"agree": 2, "disagree": 1}, "mean_difference": -0.0833, "mean_absolute_difference_as_percent_of_the_mean_size": 49.0, "mean_absolute_difference_in_changes_between_members_as_percent_of_their_mean_size": 41.4}, "ωB97M-V against r²SCAN+rVV10": {"on_each_member's_sign": {"agree": 2, "disagree": 0, "too_close_to_tell": 1}, "on_each_pair's_order": {"agree": 3, "disagree": 0}, "mean_difference": -0.02, "mean_absolute_difference_as_percent_of_the_mean_size": 11.8, "mean_absolute_difference_in_changes_between_members_as_percent_of_their_mean_size": 10.3}, "RPBE against r²SCAN+rVV10": {"on_each_member's_sign": {"agree": 1, "disagree": 1, "too_close_to_tell": 1}, "on_each_pair's_order": {"agree": 1, "disagree": 2}, "mean_difference": -0.05, "mean_absolute_difference_as_percent_of_the_mean_size": 92.2, "mean_absolute_difference_in_changes_between_members_as_percent_of_their_mean_size": 134.5}}}]}